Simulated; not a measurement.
{"material": "amorphous Ti₀.₅Zr₀.₅O₁.₇₁N₀.₁₉ on 4H-SiC", "family": "amorphous insulators on GaN and silicon carbide", "design": {"channel": "4H-SiC", "host": "Zr", "guest": "Ti", "share": 0.5, "nitrogen": 0.1}, "what": "one cell of amorphous Ti₀.₅Zr₀.₅O₁.₇₁N₀.₁₉", "formula": "Ti17Zr17N6O59", "method": "Quenched from the melt with the learned potential PET-MAD, which also gave the vibrations, and relaxed with its cell in r²SCAN (our DFT code). The gap with vibrations is from one snapshot, so its difference from the gap at rest is noisy. A gap is at Γ. It passes over one filled level for every 20 anions, and up to as many empty ones that are spread over fewer than ten atoms. The optical permittivity is from r²SCAN in VASP.", "check_against_measurements": {"summary": "Barriers for holes were compared with 18 photoemission values from three groups, mostly of simple oxides on GaN. A change of insulator within one group's values was 0.63 eV off, against 1.03 eV for predicting no change, but among the metal oxides alone it was hardly better than predicting no change. Barriers for electrons failed the same check (1.6 eV off, no better than no change), and oxynitrides, the interface's own dipole and the other properties are unchecked.", "properties": {"barrier for holes": {"bar": "missed, with an error in a change of 0.63 eV, where 0.5 was allowed and predicting no change gives 1.03", "least_change_taken_as_resolved": "0.65 eV"}}, "failed": {"barrier for electrons": "an error in a change of 1.63 eV, against a bar of 0.50 and 1.60 for predicting no change"}}, "known_limit": "Against 12 measured cases on GaN and SiC, ten of this method's conduction edges were within about 0.8 eV, as often high as low. MgO's was about 3 eV too low, and that of an oxide of Al and Ti 1.5 eV too high. So a change in the barrier for electrons between insulators was no better than predicting none.", "caveats": ["By our own rule, a cell is partly crystallised if its cations' strongest Bragg peak is over half a perfect crystal's. Glassy ones have 0.15 to 0.4 of it, and some lie between.", "The hybrid's gaps of these glasses can miss those of real films by about 2 eV either way. Silica's is 9.9 eV against a measured 8.9 (Afanas'ev and Stesmans, 2000), and MgO's barriers on GaN are 2.3 eV for holes and 0.1 for electrons, against a measured 1.2 and 2.8 (Supardan and colleagues, 2019)."], "quench_ps": 14.1, "partly_crystallised": false, "density_g_cm3": 4.474, "optical_permittivity_zz": 5.115, "gap_ev": {"r2scan": 3.158, "hse06": 4.142, "dielectric_dependent_pbe0": 4.429, "dielectric_dependent_pbe0_with_vibrations": 3.961}, "cations": {"Ti": {"anions_around": 5.647, "median_bond_angstrom": 1.946}, "Zr": {"anions_around": 6.353, "median_bond_angstrom": 2.147}}, "largest_force_left_ev_angstrom": 0.063, "structure_from_learned_potential": {"lattice_angstrom": [[10.799, 0.0, 0.0], [0.0, 10.799, 0.0], [0.0, 0.0, 10.799]], "sites_fractional": [["Ti", 0.846, 0.9059, 0.2184], ["Ti", 0.6164, 0.59, 0.9368], ["Ti", 0.2244, 0.7569, 0.2362], ["Zr", 0.149, 0.7893, 0.495], ["Zr", 0.8655, 0.6367, 0.0601], ["O", 0.7069, 0.2532, 0.7649], ["O", 0.3855, 0.65, 0.7166], ["Ti", 0.435, 0.6361, 0.3736], ["O", 0.2657, 0.1316, 0.2241], ["O", 0.4924, 0.9685, 0.4666], ["O", 0.6999, 0.5304, 0.0878], ["O", 0.4284, 0.5484, 0.0049], ["O", 0.7701, 0.3189, 0.9808], ["Ti", 0.5636, 0.9024, 0.2108], ["O", 0.1707, 0.3886, 0.5435], ["O", 0.7074, 0.0889, 0.962], ["O", 0.4074, 0.2889, 0.287], ["O", 0.8498, 0.3755, 0.6257], ["Zr", 0.7065, 0.7285, 0.4202], ["O", 0.0406, 0.247, 0.1183], ["O", 0.2419, 0.7656, 0.0642], ["O", 0.5338, 0.3928, 0.875], ["Ti", 0.0493, 0.5501, 0.8564], ["O", 0.979, 0.4482, 0.4044], ["Zr", 0.3723, 0.4432, 0.1743], ["N", 0.9896, 0.9137, 0.8355], ["Zr", 0.8821, 0.3214, 0.8162], ["Zr", 0.4157, 0.0416, 0.6185], ["O", 0.2166, 0.8369, 0.8396], ["O", 0.1897, 0.9129, 0.2787], ["O", 0.5508, 0.6728, 0.5088], ["O", 0.566, 0.2965, 0.1093], ["O", 0.1254, 0.9927, 0.0364], ["O", 0.8416, 0.3041, 0.2229], ["N", 0.9597, 0.6299, 0.7357], ["Zr", 0.3317, 0.7015, 0.9059], ["Zr", 0.8862, 0.8017, 0.7024], ["O", 0.8824, 0.0577, 0.1218], ["O", 0.3271, 0.3186, 0.0268], ["O", 0.9173, 0.8479, 0.0541], ["Zr", 0.0882, 0.058, 0.2049], ["O", 0.2595, 0.9147, 0.5944], ["O", 0.3191, 0.3718, 0.7289], ["O", 0.923, 0.4698, 0.9358], ["Ti", 0.019, 0.3635, 0.2522], ["Ti", 0.2567, 0.2475, 0.3537], ["Zr", 0.0052, 0.4975, 0.5903], ["O", 0.7554, 0.6851, 0.9271], ["Zr", 0.675, 0.4068, 0.2539], ["O", 0.1948, 0.3875, 0.2628], ["O", 0.4863, 0.1331, 0.9374], ["Ti", 0.8622, 0.9831, 0.9361], ["O", 0.2329, 0.5417, 0.877], ["O", 0.4512, 0.9512, 0.087], ["O", 0.554, 0.7471, 0.285], ["O", 0.318, 0.7603, 0.3955], ["O", 0.0867, 0.6971, 0.3204], ["Zr", 0.1372, 0.9829, 0.724], ["Zr", 0.4337, 0.1554, 0.1255], ["O", 0.5197, 0.7498, 0.9083], ["N", 0.9602, 0.9632, 0.3248], ["N", 0.1595, 0.6283, 0.5842], ["O", 0.6587, 0.2943, 0.4135], ["O", 0.0411, 0.6694, 0.9835], ["O", 0.7509, 0.9024, 0.8334], ["Ti", 0.9366, 0.6045, 0.3387], ["Zr", 0.6262, 0.0868, 0.4235], ["Ti", 0.366, 0.4124, 0.8933], ["O", 0.9687, 0.5124, 0.1833], ["O", 0.8407, 0.7275, 0.2424], ["O", 0.2968, 0.184, 0.5128], ["O", 0.7109, 0.9169, 0.3418], ["O", 0.7517, 0.5495, 0.3542], ["N", 0.7941, 0.1236, 0.5275], ["O", 0.2782, 0.1159, 0.7416], ["O", 0.5171, 0.5041, 0.2763], ["O", 0.3175, 0.6063, 0.2336], ["O", 0.3784, 0.5133, 0.4796], ["Ti", 0.2924, 0.5254, 0.6176], ["Ti", 0.7177, 0.2662, 0.5835], ["Ti", 0.2069, 0.2569, 0.6475], ["Zr", 0.5578, 0.734, 0.6931], ["O", 0.6793, 0.8864, 0.0963], ["O", 0.7215, 0.7989, 0.6005], ["O", 0.5564, 0.1662, 0.5876], ["O", 0.065, 0.151, 0.6391], ["N", 0.0111, 0.9043, 0.5866], ["O", 0.6308, 0.5851, 0.7665], ["Ti", 0.8776, 0.2189, 0.0746], ["Ti", 0.0912, 0.8441, 0.9704], ["O", 0.5033, 0.9258, 0.7459], ["Ti", 0.6217, 0.2513, 0.9248], ["O", 0.9044, 0.6725, 0.4921], ["Zr", 0.9679, 0.0726, 0.487], ["Zr", 0.5764, 0.9554, 0.9274], ["O", 0.0711, 0.1946, 0.3606], ["O", 0.0569, 0.3937, 0.7532], ["O", 0.9312, 0.1616, 0.9014], ["O", 0.5622, 0.0816, 0.2454]]}, "structure_after_r2scan": {"lattice_angstrom": [[11.05, 0.101, 0.063], [0.101, 10.617, 0.023], [0.063, 0.023, 10.735]], "sites_fractional": [["Ti", 0.8429, 0.9121, 0.2156], ["Ti", 0.6162, 0.59, 0.9359], ["Ti", 0.2278, 0.757, 0.2355], ["Zr", 0.1632, 0.8005, 0.4928], ["Zr", 0.8609, 0.6346, 0.0584], ["O", 0.7074, 0.2653, 0.7632], ["O", 0.3865, 0.6509, 0.7166], ["Ti", 0.4422, 0.6353, 0.3732], ["O", 0.2666, 0.1264, 0.2296], ["O", 0.4939, 0.969, 0.4749], ["O", 0.6988, 0.5315, 0.0901], ["O", 0.4236, 0.5476, 0.0038], ["O", 0.7673, 0.3171, 0.982], ["Ti", 0.5664, 0.9007, 0.2102], ["O", 0.1741, 0.3888, 0.5388], ["O", 0.7021, 0.087, 0.9415], ["O", 0.4038, 0.2853, 0.2898], ["O", 0.856, 0.3741, 0.6195], ["Zr", 0.7091, 0.7236, 0.4192], ["O", 0.0446, 0.2444, 0.1183], ["O", 0.2361, 0.7659, 0.0643], ["O", 0.5275, 0.3888, 0.8737], ["Ti", 0.0513, 0.5462, 0.8586], ["O", 0.9847, 0.4518, 0.4032], ["Zr", 0.3744, 0.4413, 0.1752], ["N", 0.987, 0.9132, 0.8315], ["Zr", 0.8776, 0.3235, 0.813], ["Zr", 0.4154, 0.0499, 0.6215], ["O", 0.21, 0.8366, 0.8403], ["O", 0.1816, 0.9112, 0.2997], ["O", 0.5536, 0.6701, 0.5085], ["O", 0.5642, 0.2926, 0.1079], ["O", 0.1149, 0.9874, 0.0431], ["O", 0.8469, 0.3067, 0.2242], ["N", 0.964, 0.6292, 0.7381], ["Zr", 0.3308, 0.7028, 0.9039], ["Zr", 0.8871, 0.8007, 0.6938], ["O", 0.8642, 0.0631, 0.1125], ["O", 0.3285, 0.3153, 0.0297], ["O", 0.91, 0.8472, 0.0494], ["Zr", 0.0929, 0.0598, 0.2101], ["O", 0.2633, 0.9173, 0.5984], ["O", 0.3143, 0.3748, 0.7296], ["O", 0.9246, 0.4657, 0.938], ["Ti", 0.0262, 0.3649, 0.2525], ["Ti", 0.2566, 0.2484, 0.3602], ["Zr", 0.0118, 0.4995, 0.5872], ["O", 0.7536, 0.6804, 0.923], ["Zr", 0.6796, 0.4074, 0.2544], ["O", 0.1957, 0.3893, 0.2609], ["O", 0.4858, 0.1301, 0.9394], ["Ti", 0.8558, 0.9827, 0.9292], ["O", 0.2307, 0.545, 0.8789], ["O", 0.4514, 0.9465, 0.0908], ["O", 0.5617, 0.7432, 0.2848], ["O", 0.3275, 0.7645, 0.3903], ["O", 0.0941, 0.6916, 0.3205], ["Zr", 0.1351, 0.9847, 0.7245], ["Zr", 0.4311, 0.1509, 0.1285], ["O", 0.5196, 0.747, 0.9087], ["N", 0.9526, 0.9745, 0.3189], ["N", 0.1621, 0.6311, 0.5816], ["O", 0.6583, 0.2906, 0.4125], ["O", 0.0376, 0.666, 0.9871], ["O", 0.7537, 0.8969, 0.8257], ["Ti", 0.9462, 0.6124, 0.3361], ["Zr", 0.6259, 0.0871, 0.4286], ["Ti", 0.3654, 0.4106, 0.8938], ["O", 0.9697, 0.5143, 0.182], ["O", 0.843, 0.728, 0.2421], ["O", 0.2952, 0.1841, 0.518], ["O", 0.7109, 0.9161, 0.3416], ["O", 0.7522, 0.545, 0.3557], ["N", 0.7925, 0.1209, 0.5319], ["O", 0.27, 0.1196, 0.7471], ["O", 0.5178, 0.4995, 0.2746], ["O", 0.3228, 0.6085, 0.2338], ["O", 0.3834, 0.5131, 0.4804], ["Ti", 0.2941, 0.5287, 0.6167], ["Ti", 0.72, 0.2709, 0.5844], ["Ti", 0.1977, 0.2623, 0.6567], ["Zr", 0.5588, 0.7324, 0.6906], ["O", 0.6787, 0.8873, 0.0921], ["O", 0.7211, 0.7926, 0.601], ["O", 0.5568, 0.1688, 0.5926], ["O", 0.0625, 0.1539, 0.6385], ["N", 0.0172, 0.9059, 0.5818], ["O", 0.6288, 0.5788, 0.7656], ["Ti", 0.8838, 0.2256, 0.0736], ["Ti", 0.082, 0.8403, 0.9691], ["O", 0.502, 0.9245, 0.7466], ["Ti", 0.6196, 0.2499, 0.9314], ["O", 0.9035, 0.6723, 0.493], ["Zr", 0.9652, 0.0771, 0.4882], ["Zr", 0.5757, 0.9526, 0.9243], ["O", 0.0734, 0.1987, 0.3634], ["O", 0.0607, 0.3897, 0.7512], ["O", 0.929, 0.1627, 0.8963], ["O", 0.5586, 0.0789, 0.2494]]}, "run_times": ["r²SCAN and HSE06 on the channel's crystal in our DFT code (8 atoms): 8 s on 16 vCPUs (Intel Xeon).", "melt, quench and vibrations of the glass with PET-MAD, 6 runs (99 atoms): 1,446 to 2,014 s each on 4 vCPUs (AMD EPYC).", "r²SCAN relaxation of the glass in our DFT code, 6 runs (99 atoms): 172 to 672 s each on 16 vCPUs (AMD EPYC).", "levels of the glass in our DFT code, once with HSE06 and twice with dielectric-dependent PBE0, 6 runs (99 atoms): 223 to 360 s each on 16 vCPUs (AMD EPYC, Intel Xeon).", "melt and quench of the insulator on the channel with PET-MAD, 10 runs (278 atoms): 1,147 to 1,935 s each on 16 vCPUs (AMD EPYC, Intel Xeon).", "r²SCAN relaxation of the stack in our DFT code, 10 runs (374 atoms): 203 to 492 s each on 16 vCPUs (AMD EPYC)."]}